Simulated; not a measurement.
{"material": "amorphous SiO₂/largely crystalline HfO₂ with an oxide layer of 75% Dy and 25% Gd", "family": "dipole layers between amorphous silica and largely crystalline hafnia", "design": {"dopant": "Gd", "codopant": "Dy", "share": 75}, "added_cations_1e14_per_cm2": {"Dy": 5.44, "Gd": 1.81}, "method": "Learned potentials made this structure. NEP89 quenched the two films, and PET-MAD relaxed them, and then, with every mass set to 25 u, melted the middle of the stack at 5000 K, held it at 3200 K for 4.5 ps, cooled it to 1400 K in 9 ps and then to 100 K, and relaxed it. r²SCAN in VASP at 420 eV (PAW, Γ point, dipole correction) then relaxed it for up to 12 steps, towards 0.12 eV/Å. Atoms tagged 0 stayed where the potentials put them, and those tagged 2 moved as one body. A threshold shift is the vacuum step of a blank, which is the same stack with a layer of HfO₂, less this stack's. The learned potential is poor for open 4f shells, so it melted Y in place of Dy, and only the DFT relaxation tells the two apart. There Dy is trivalent, with its 4f electrons held in the core, so their levels are left out of the gap. The learned potential is poor for open 4f shells, so it melted Y in place of Gd, and only the DFT relaxation tells the two apart. There Gd is trivalent, with its 4f electrons held in the core, so their levels are left out of the gap. Our DFT code has no PAW file of Eu, Gd or Yb with 4f in the core, so VASP calculated these cells. The undoped ones are our DFT code's.", "check_against_measurements": "This method missed its check: for six elements, differences between mean shifts were 0.32 V off, where 0.25 was allowed and predicting no change gives 0.44. That supports a large change's direction, and not its size. The other quantities are unchecked. Measured with Dy alone, in other stacks: about −0.25 V from a 1 nm cap, of which an unknown share reached the interface (Van Elshocht et al., Journal of Vacuum Science and Technology B 27, 209, 2009). Measured with Gd alone, in other stacks: about −0.35 V from a cap of unknown dose, though +0.11 V without the gate's silicon overlayer (Caraveo-Frescas et al., Applied Physics Letters, 2012).", "limits": "There is no silicon channel, gate metal or fixed charge, and the layer was put at the interface by hand. The potentials have no explicit long-range electrostatics. PET-MAD's energies favour large dipoles more than r²SCAN's do, so it probably exaggerates differences between layers. The slab's free faces can set its gap. The melt's height is fixed by an assumed volume for each oxide, which the added thickness mostly repeats.", "note": "This is one small glass. Its step scatters from glass to glass by 0.6 to 1.2 V, depending on the layer, so only the mean of many is a prediction. A state's shares are of its weight inside VASP's PAW spheres, and another division would give other shares.", "caution": "Some of these results are doubtful; see the notes after them.", "zero_of_the_shifts": "The blank only adds HfO₂ to HfO₂, which should shift nothing, yet its vacuum step lies 0.26 ± 0.05 V from that of the stack with no layer, for an unknown cause. So the zero of these shifts is unsure by about that much, and those from the blank were mostly more negative than the measured ones.", "threshold_shift_of_all_cells_V": {"mean": -0.451, "standard_error": 0.075, "cells": 128, "mean_from_the_stack_with_no_layer": -0.186}, "r2SCAN": {"vacuum_step_hafnia_less_silica_eV": -1.198, "slab_gap_eV": 4.581, "highest_filled_state_shares": {"O": 0.95, "Si": 0.0, "Hf": 0.05, "Dy": 0.0, "Gd": 0.0}, "lowest_empty_state_shares": {"O": 0.15, "Si": 0.0, "Hf": 0.85, "Dy": 0.0, "Gd": 0.0}, "threshold_shift_V": -0.346, "largest_force_left_eV_per_angstrom": 0.12, "dopants": {"Dy": {"effective_coordination_number": 4.98, "oxygen_bond_angstrom": 2.236, "share_of_its_oxygens_on_Si": 0.64, "share_of_its_oxygens_on_Hf": 0.32}, "Gd": {"effective_coordination_number": 5.63, "oxygen_bond_angstrom": 2.305, "share_of_its_oxygens_on_Si": 0.38, "share_of_its_oxygens_on_Hf": 0.46}}, "Si_O_Si_bridges": 40, "oxygens_on_one_Si": 16, "O_O_bonds": 0}, "structure_from_the_learned_potentials": {"cell_angstrom": [10.5, 10.5, 29.0], "elements": "O Si Si Si O O O Si O O O O O O O Si O O Si Si O O Si O O Si O O Si O Si O Si O Si O O O Si O O O O O Si Si O O O Si O O O O Si O O Si O O O O O Si O Si O Si Si Si O O O O O Hf O Hf O O Hf Hf Hf Hf Hf O O O Hf O O O O Hf O Hf O O O O O O O O O O O O O Hf O Hf Hf O Hf Hf O O O O Hf Hf O O O Hf O O Hf O Hf Hf Hf O O O Hf O O O O Hf O O O O O Dy O O Gd O Dy Dy O O Dy Dy O Dy O O O Gd", "tags": "11101010011010101100010010001110100001111110111101101010100001010011101011112111111121212122222122121222122212212221111121112221112222112212212111111111111111111111", "positions_angstrom": [[2.222, 6.052, 12.008], [6.88, 9.464, 10.393], [2.566, 5.511, 10.494], [6.634, 8.382, 7.378], [0.126, 7.977, 14.002], [3.826, 2.789, 8.693], [7.762, 0.288, 10.817], [9.465, 2.589, 8.146], [0.504, 2.255, 7.682], [8.067, 6.806, 13.057], [9.312, 6.217, 10.621], [0.215, 10.23, 7.639], [5.416, 9.501, 11.09], [9.564, 5.928, 5.958], [4.147, 8.279, 13.113], [0.152, 10.073, 6.004], [2.894, 10.047, 11.911], [6.202, 1.91, 9.715], [8.408, 1.641, 5.709], [4.251, 2.934, 7.153], [5.741, 6.997, 7.38], [10.17, 10.463, 14.786], [5.97, 5.375, 7.301], [7.142, 5.053, 6.237], [1.564, 4.563, 14.339], [5.689, 0.572, 5.971], [8.088, 7.968, 6.834], [10.138, 7.206, 8.269], [7.63, 1.901, 10.501], [0.348, 8.269, 10.883], [5.552, 5.197, 10.118], [8.391, 1.663, 7.344], [4.711, 2.518, 10.035], [6.766, 9.087, 8.82], [2.854, 0.858, 6.016], [1.548, 0.157, 5.344], [4.211, 0.313, 5.301], [1.436, 0.801, 9.864], [0.064, 7.058, 9.834], [5.86, 5.451, 16.801], [5.104, 3.847, 10.87], [7.837, 8.356, 11.127], [3.834, 1.551, 10.95], [4.683, 4.481, 6.854], [7.989, 6.727, 11.45], [3.873, 8.002, 14.749], [3.768, 4.053, 15.667], [9.001, 2.346, 9.701], [3.076, 2.492, 6.092], [2.702, 5.21, 15.306], [1.452, 1.783, 12.302], [6.43, 4.784, 8.736], [9.338, 4.103, 13.424], [9.149, 4.119, 7.749], [8.039, 3.126, 13.35], [2.651, 0.53, 7.627], [2.173, 3.964, 10.594], [9.586, 7.378, 6.735], [9.504, 0.503, 5.31], [8.792, 3.213, 5.31], [6.974, 1.133, 5.12], [5.226, 0.115, 13.548], [6.045, 9.573, 6.465], [4.504, 9.762, 12.429], [5.433, 1.809, 7.007], [8.686, 4.574, 6.255], [7.55, 2.878, 11.8], [9.32, 1.301, 15.115], [2.325, 1.004, 11.234], [1.196, 0.878, 8.261], [8.091, 0.957, 16.121], [10.424, 8.464, 5.838], [8.465, 2.557, 20.192], [10.396, 2.494, 18.344], [1.522, 2.53, 20.272], [8.702, 6.592, 18.298], [10.255, 1.149, 22.065], [3.281, 3.899, 19.76], [5.006, 7.756, 20.135], [1.503, 5.008, 19.992], [5.621, 3.518, 16.089], [10.236, 3.881, 19.728], [10.302, 9.133, 19.682], [6.72, 9.126, 19.651], [6.755, 4.928, 23.453], [8.648, 6.197, 16.279], [5.006, 8.88, 23.818], [5.008, 2.495, 20.178], [5.006, 7.512, 22.347], [0.08, 10.404, 17.904], [3.251, 3.678, 21.867], [6.755, 6.396, 22.059], [10.258, 3.678, 21.87], [10.254, 4.927, 23.456], [3.253, 1.149, 22.062], [4.871, 1.214, 18.433], [5.002, 3.631, 23.818], [1.508, 8.877, 23.819], [6.833, 7.577, 18.226], [10.254, 6.397, 22.063], [4.987, 10.269, 19.972], [1.507, 3.63, 23.83], [1.504, 0.82, 23.88], [8.505, 0.823, 23.879], [3.173, 2.528, 18.309], [8.501, 6.075, 23.877], [6.762, 3.676, 21.87], [5.006, 0.821, 23.872], [5.212, 5.07, 19.767], [5.005, 2.262, 22.346], [6.762, 8.925, 21.864], [1.534, 1.238, 18.664], [1.504, 7.512, 22.344], [1.504, 6.074, 23.877], [8.506, 7.514, 22.345], [1.606, 6.374, 18.483], [8.525, 1.583, 13.695], [10.413, 7.807, 18.01], [6.885, 3.62, 14.459], [1.496, 7.741, 20.136], [10.255, 10.174, 23.45], [3.267, 9.128, 19.724], [1.494, 10.298, 20.083], [8.303, 5.022, 19.493], [3.257, 6.398, 22.063], [6.757, 10.177, 23.449], [10.257, 8.926, 21.863], [8.521, 10.17, 19.735], [6.753, 3.77, 19.798], [8.687, 7.698, 20.117], [1.504, 2.265, 22.354], [8.507, 2.266, 22.352], [3.254, 10.173, 23.449], [8.51, 3.632, 23.828], [6.492, 10.413, 18.003], [6.541, 2.851, 18.006], [3.254, 4.926, 23.454], [6.758, 1.148, 22.059], [5.062, 1.596, 16.367], [5.007, 6.074, 23.88], [8.508, 8.88, 23.82], [4.951, 6.519, 18.36], [3.254, 8.925, 21.862], [3.264, 7.761, 18.179], [10.349, 5.218, 18.107], [3.619, 6.4, 14.678], [1.46, 6.265, 9.567], [10.232, 4.702, 15.67], [3.185, 0.022, 18.163], [1.646, 5.95, 16.36], [8.979, 9.065, 13.229], [2.536, 8.815, 15.073], [0.587, 8.899, 15.976], [1.748, 8.053, 12.565], [10.094, 2.582, 15.66], [3.303, 5.264, 18.254], [0.96, 3.86, 12.382], [6.991, 6.834, 15.084], [4.094, 5.935, 9.942], [6.199, 10.337, 15.564], [7.71, 8.851, 14.867], [5.191, 8.261, 15.629], [6.599, 6.04, 11.0], [8.534, 1.235, 18.232]]}, "structure_after_r2SCAN": {"cell_angstrom": [10.5, 10.5, 29.0], "elements": "O Si Si Si O O O Si O O O O O O O Si O O Si Si O O Si O O Si O O Si O Si O Si O Si O O O Si O O O O O Si Si O O O Si O O O O Si O O Si O O O O O Si O Si O Si Si Si O O O O O Hf O Hf O O Hf Hf Hf Hf Hf O O O Hf O O O O Hf O Hf O O O O O O O O O O O O O Hf O Hf Hf O Hf Hf O O O O Hf Hf O O O Hf O O Hf O Hf Hf Hf O O O Hf O O O O Hf O O O O O Dy O O Gd O Dy Dy O O Dy Dy O Dy O O O Gd", "tags": "11101010011010101100010010001110100001111110111101101010100001010011101011112111111121212122222122121222122212212221111121112221112222112212212111111111111111111111", "positions_angstrom": [[2.288, 5.689, 11.893], [6.943, 9.364, 10.382], [2.493, 5.253, 10.324], [6.634, 8.382, 7.378], [0.374, 7.443, 13.897], [3.826, 2.789, 8.693], [7.833, 0.177, 10.755], [9.465, 2.589, 8.146], [0.504, 2.255, 7.682], [8.164, 6.449, 12.894], [9.174, 6.034, 10.405], [0.215, 10.23, 7.639], [5.461, 9.38, 10.996], [9.564, 5.928, 5.958], [4.32, 7.928, 12.902], [0.152, 10.073, 6.004], [2.999, 9.788, 11.848], [6.249, 1.842, 9.675], [8.408, 1.641, 5.709], [4.251, 2.934, 7.153], [5.741, 6.997, 7.38], [10.525, 10.018, 14.502], [5.97, 5.375, 7.301], [7.142, 5.053, 6.237], [1.91, 4.078, 14.16], [5.689, 0.572, 5.971], [8.088, 7.968, 6.834], [10.138, 7.206, 8.269], [7.678, 1.781, 10.459], [0.269, 7.988, 11.014], [5.474, 5.089, 10.075], [8.391, 1.663, 7.344], [4.738, 2.399, 9.995], [6.766, 9.087, 8.82], [2.854, 0.858, 6.016], [1.548, 0.157, 5.344], [4.211, 0.313, 5.301], [1.46, 0.634, 9.85], [-0.009, 6.9, 9.816], [6.258, 4.935, 16.62], [5.09, 3.73, 10.859], [7.842, 8.194, 11.092], [3.888, 1.361, 10.855], [4.683, 4.481, 6.854], [7.916, 6.54, 11.318], [4.168, 7.516, 14.527], [4.157, 3.572, 15.441], [9.042, 2.285, 9.688], [3.076, 2.492, 6.092], [3.093, 4.716, 15.069], [1.584, 1.504, 12.299], [6.43, 4.784, 8.736], [9.591, 3.809, 13.353], [9.149, 4.119, 7.749], [8.324, 2.799, 13.255], [2.651, 0.53, 7.627], [2.025, 3.727, 10.327], [9.586, 7.378, 6.735], [9.504, 0.503, 5.31], [8.792, 3.213, 5.31], [6.974, 1.133, 5.12], [5.372, -0.264, 13.517], [6.045, 9.573, 6.465], [4.601, 9.481, 12.362], [5.433, 1.809, 7.007], [8.686, 4.574, 6.255], [7.627, 2.712, 11.783], [9.673, 0.862, 14.828], [2.416, 0.749, 11.189], [1.196, 0.878, 8.261], [8.433, 0.463, 15.8], [10.424, 8.464, 5.838], [8.942, 1.986, 19.931], [10.91, 1.964, 18.097], [2.01, 1.935, 20.024], [9.145, 6.041, 18.103], [10.737, 0.544, 21.793], [3.74, 3.326, 19.522], [5.477, 7.179, 19.905], [1.956, 4.413, 19.739], [5.97, 3.008, 15.95], [10.693, 3.313, 19.483], [10.754, 8.572, 19.448], [7.177, 8.566, 19.405], [7.237, 4.322, 23.182], [9.061, 5.692, 16.104], [5.488, 8.274, 23.546], [5.489, 1.908, 19.938], [5.488, 6.906, 22.076], [0.532, 9.872, 17.652], [3.732, 3.072, 21.596], [7.236, 5.79, 21.787], [10.74, 3.072, 21.599], [10.736, 4.321, 23.184], [3.735, 0.543, 21.79], [5.329, 0.651, 18.231], [5.484, 3.025, 23.546], [1.989, 8.271, 23.548], [7.28, 7.026, 17.996], [10.736, 5.791, 21.791], [5.452, 9.68, 19.74], [1.989, 3.024, 23.558], [1.986, 0.214, 23.608], [8.986, 0.218, 23.607], [3.645, 1.976, 18.075], [8.983, 5.469, 23.605], [7.244, 3.07, 21.598], [5.488, 0.216, 23.6], [5.676, 4.478, 19.535], [5.487, 1.656, 22.075], [7.244, 8.32, 21.592], [2.009, 0.678, 18.42], [1.986, 6.906, 22.073], [1.986, 5.468, 23.605], [8.987, 6.908, 22.074], [2.065, 5.813, 18.262], [8.902, 1.26, 13.422], [10.841, 7.268, 17.792], [7.22, 3.195, 14.405], [1.959, 7.162, 19.892], [10.737, 9.568, 23.179], [3.726, 8.561, 19.484], [1.945, 9.718, 19.819], [8.756, 4.448, 19.256], [3.738, 5.792, 21.791], [7.239, 9.571, 23.178], [10.739, 8.32, 21.592], [8.981, 9.584, 19.448], [7.224, 3.202, 19.56], [9.15, 7.125, 19.889], [1.986, 1.659, 22.082], [8.989, 1.66, 22.08], [3.736, 9.567, 23.177], [8.992, 3.026, 23.557], [6.929, 9.861, 17.765], [6.992, 2.318, 17.773], [3.736, 4.32, 23.182], [7.24, 0.542, 21.788], [5.45, 1.08, 16.207], [5.488, 5.468, 23.608], [8.99, 8.274, 23.549], [5.393, 5.955, 18.178], [3.736, 8.319, 21.591], [3.729, 7.2, 17.964], [10.789, 4.689, 17.898], [3.956, 5.914, 14.379], [1.392, 6.137, 9.528], [10.64, 4.22, 15.563], [3.658, -0.534, 17.955], [2.09, 5.436, 16.177], [9.286, 8.628, 13.052], [2.803, 8.277, 14.904], [0.859, 8.414, 15.794], [1.948, 7.686, 12.482], [10.421, 2.104, 15.486], [3.755, 4.716, 18.061], [1.084, 3.55, 12.27], [7.35, 6.355, 14.985], [3.998, 5.72, 9.774], [6.533, 9.824, 15.395], [8.096, 8.36, 14.808], [5.507, 7.763, 15.373], [6.44, 6.009, 10.965], [8.999, 0.697, 17.928]]}, "notes_on_the_results": {"known_limit": "Where our DFT code holds a lanthanide's 4f shell in the core, it uses pslibrary's PAW files with an added f projector. That projector was set by agreement with VASP, so a repeat in VASP isn't wholly independent. "}, "run_times": ["melt and quench of 2 cells with the learned potential PET-MAD, 64 runs (164 atoms): 3,601 to 6,739 s each on 4 vCPUs (AMD EPYC).", "r²SCAN relaxation in VASP, 128 runs (164 atoms): 1,107 to 6,938 s each on 16 vCPUs (AMD EPYC, Intel Xeon).", "HSE06 single point in VASP, 4 runs (164 atoms): 1,391 to 2,169 s each on 16 vCPUs (AMD EPYC, Intel Xeon)."]}